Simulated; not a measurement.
{"formula": "InSe", "space_group": "P6_3/mmc", "property": "point defect", "of": {"defect": "interstitial H"}, "method": {"name": "r²SCAN+rVV10 supercell at one k-point, searched from several starting structures in PBEsol, corrected for its size, and set against HSE06's band edges", "program": "VASP 6.6.1, with our DFT code for the band edges and the permittivity, and pydefect 0.10.1 for the correction", "known_error": "Hydrogen's levels were 0.07 eV from measured ones on average in eight semiconductors; formation energies were 0.5 eV off for Schottky and Frenkel pairs, nearly all in halides, and a like calculation of neutral oxygen vacancies was 0.8 eV off."}, "notes": ["Charges from +1 to −1 were calculated, in a supercell of 56 atoms whose images lie 10.6 Å apart. There, at one mean-value k-point, away from Γ, VASP relaxed 13 defect structures with PBEsol, and then, with r²SCAN+rVV10, the best at each charge that the defect held. A relaxation stops, often at its first step in the second functional, once it is predicted to gain under 4 meV more in the first or 8 meV in the second, and that gain is counted. One that runs out of steps may have up to 50 meV left. The size correction (after Kumagai and Oba) uses a static permittivity of 7.4 to 10.5 by axis.", "H₂ is taken as no richer than at 1000 K and 1 bar, and all else is at 0 K.", "Only the nearest neighbours are listed, so longer bonds may be left out."], "caution": "The crystal's structure or ground state is in some doubt; see the notes after the results.", "structure": {"cell": {"a": 4.017, "c": 16.931}, "sites": [["In", "4f", "1/3", "2/3", 0.1677], ["Se", "4f", "1/3", "2/3", 0.5928]], "relaxed_in": "r²SCAN+rVV10", "starting_structure": "a calculated one from the Materials Project"}, "values": {"host_band_gap_eV": 1.2, "stable_charges": [1, -1], "transition_levels": [{"charges": "+1/-1", "above_valence_band_eV": 0.78, "below_conduction_band_eV": 0.42}], "formation_energy_with_fermi_level_at_valence_band_top_eV": {"+1": 1.1, "0": 2.2, "-1": 2.67}, "formation_energy_with_fermi_level_in_mid_gap_eV": 1.7, "growth_for_these_energies": {"favours_the_defect": "most", "chemical_potentials_from_elements_at_0_K_eV": {"H": -0.71}, "in_equilibrium_with": ["H₂ gas at 1000 K and 1 bar"]}, "capture_of_a_carrier": {"charge_before": 0, "captures": "electron", "zero_phonon_line_eV": 0.74, "relaxation_energy_eV": 0.27, "mean_phonon_energy_meV": 40, "huang_rhys_factor": 6.7, "classical_barrier_to_nonradiative_capture_eV": 0.21, "emission_peak_if_radiative_eV": 0.47, "emission_width_at_300_K_eV": 0.3}}, "ground_state": {"method": "r²SCAN+rVV10", "program": "our DFT code", "energy_above_hull_meV_per_atom": 0, "magnetic_order": "none"}, "notes_on_the_results": {"notes": ["Aligned by the mean electrostatic potential, HSE06's valence-band top lies 0.18 eV below r²SCAN+rVV10's, and its conduction-band bottom 0.17 eV above r²SCAN+rVV10's, whose gap is 0.84 eV with the supercell's settings. Unless it is said below, a deep level stays put while those edges move, so its depth changes by that edge's shift.", "The level (+1/−1) takes more than one electron at once (negative U), and there the charge 0 lies 0.32 eV higher.", "At a charge of +1, it has 1 Se at 1.49 Å. At a charge of −1, it has 3 In at 2.05 to 2.39 Å.", "At a charge of 0 the defect can capture an electron from the conduction-band bottom, which frees 0.74 eV. The atoms then move, by 2.9 amu^½ Å in mass-weighted distance, and give 0.27 eV to phonons, so the emission peaks at 0.47 eV. Of that relaxation, 0.05 eV is the correction for the cell's size, mostly for the ions' polarisation beyond it. The motion and its forces are only those within the cell. By the forces that set off that motion, the phonons' mean energy is 40 meV, and so the Huang–Rhys factor is 6.7. That makes the band 0.24 eV wide at half its height in the cold, and 0.30 eV at 300 K. The two states' parabolas cross 0.21 eV up, which is the classical barrier to capture without light. Any error in HSE06's gap passes into these energies. This capture is at the level (0/−1), 0.46 eV above the valence-band top and 0.74 eV below the conduction-band bottom. That isn't among the levels above, since the state at a charge of 0 misses being stable by 0.32 eV where it comes nearest. In that state, with one unpaired electron and 55% of the atoms' spin on one H, two Se and one In, it has 1 In at 2.14 Å. Stiff modes rule the phonons' mean energy, so the Huang–Rhys factor is a lower bound. In our tests in GaN, this method's emission peaks were 0.15 to 0.9 eV too low.", "The remaining notes are on the crystal's structure and ground state.", "At its size, the gap in r²SCAN+rVV10 is typically 20 to 40% too narrow, by our tests, and can be under half the real one."]}, "run_times": {"this_property": ["Our DFT code, r²SCAN single point, 2 runs (8 atoms): 5 s (72 k-points) and 9 s (243 k-points) on 4 vCPUs (Intel Xeon 6975P-C).", "Our DFT code, r²SCAN single point with band energies, 3 runs (8 atoms): from 6 s (98 k-points, bands at 4 k-points) to 9 s (128 k-points, bands at 78 k-points) on 4 vCPUs, summing to 23 s.", "Our DFT code, HSE06 single point (8 atoms, 98 k-points): 26 s on 16 vCPUs (AMD EPYC).", "Our DFT code, r²SCAN DFPT Γ-point phonons, permittivity and Born charges with their ground state (8 atoms, 128 k-points, 128-point k-mesh for the density and further k-points of its own for the field's response): 24 s on 16 vCPUs (AMD EPYC).", "pydefect, finite-size charge corrections, 15 runs: 2 to 3 s each on 4 vCPUs (AMD EPYC), summing to 34 s.", "Its runs, timed or not, include those on the perfect crystal, and any on an element, but not those behind its hull of competing phases."]}}